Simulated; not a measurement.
{"formula": "Ni2FeSe4", "space_group": "C2/m", "property": "band gap", "method": {"name": "HSE06, without phonons or spin–orbit coupling", "program": "dft", "known_error": "In our tests HSE06 left no gap in two magnets that are measured to have one of about 1 eV or more."}, "notes": ["The calculation keeps the crystal's symmetry, so it could miss a gap that needs orbitals or charges to order, or atoms to pair.", "The remaining notes are on the crystal's structure and ground state.", "A real form can lie above another if it is made at high pressure or temperature. DFT can also misrank two forms, as r²SCAN puts rutile above anatase, and hcp Co above bcc.", "A non-collinear magnetic order, of which none was calculated, may be lower.", "Without a U, r²SCAN can turn an insulating sulfide or selenide with moments into a metal, as r²SCAN did GaV₄S₈ in our tests, though most such metals had no gap in HSE06 either.", "r²SCAN can give a metal moments that are too large, or that the real one lacks, and can choose the wrong order."], "values": {"band_gap_eV": 0.0}, "measured": ["Measured: band gap 0 eV (metallic, no gap)."], "structure": {"cell": {"a": 12.673, "b": 3.609, "c": 6.26, "beta": 119.18}, "sites": [["Ni", "4i", 0.2585, 0, 0.2729], ["Fe", "2a", 0, 0, 0], ["Se", "4i", 0.1265, 0, 0.4556], ["Se", "4i", 0.3645, 0, 0.0294]], "relaxed_in": "r²SCAN", "starting_structure": "a calculated one from the Materials Project"}, "ground_state": {"method": "r²SCAN", "program": "dft", "energy_above_hull_meV_per_atom": 44, "band_gap_eV": 0.0, "magnetic_order": "ferrimagnetic"}, "notes_on_the_results": {"notes": ["It isn't counted as a half-metal in HSE06: the majority spin has a gap of 1.10 eV, but the Fermi level lies at or beyond its lower edge.", "The remaining notes are on the crystal's structure and ground state.", "The crystal lies 44 meV per atom above another structure of this formula, one built by analogy in space group Fd-3m."]}, "run_times": {"this_property": ["HSE06 single point with band energies, 2 runs (7 atoms, 135 k-points, bands at 11 k-points, spin-polarised): 8.2 to 11 min each on 16 vCPUs (AMD EPYC).", "PBEsol+U single point, 6 runs (7 atoms, 30 k-points, spin-polarised): 6 to 12 s each on 4 vCPUs (AMD EPYC), summing to 52 s.", "PBEsol+U search for the lowest filling of the orbitals (7 atoms, 30 k-points, spin-polarised, light settings): 24 s on 4 vCPUs (AMD EPYC).", "Together these used 5.1 vCPU-hours."]}}